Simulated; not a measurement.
{"formula": "TlBiTe2", "space_group": "R-3m", "property": "point defect", "of": {"defect": "Tl on Bi's site"}, "method": {"name": "DD-RSH-CAM supercell at one k-point, with the atoms held where r²SCAN+rVV10 left them after a search in PBEsol, and corrected for its size", "program": "VASP 6.6.1, with our DFT code for the band gap and the permittivities, and pydefect 0.10.1 for the correction"}, "notes": ["Charges from 0 to −2 were calculated, in a supercell of 48 atoms whose images lie 12.2 Å apart. There, at one mean-value k-point, away from Γ, VASP relaxed eight defect structures with PBEsol, and then, with r²SCAN+rVV10, the best at each charge that the defect held. A relaxation stops, often at its first step in the second functional, once it is predicted to gain under 4 meV more in the first or 8 meV in the second, and that gain is counted. One that runs out of steps may have up to 50 meV left. The size correction (after Kumagai and Oba) uses a static permittivity of 65 to 114 by axis.", "Only the nearest neighbours are listed, so longer bonds may be left out.", "The remaining notes are on the crystal's structure and ground state.", "Without spin–orbit coupling, the gap in r²SCAN+rVV10 of a compound of Pb, Bi or Po can be far wider than the real one, as it is in PbTe and Bi₂Te₃.", "With spin–orbit coupling a gap in r²SCAN+rVV10 is usually too narrow, so it needn't be nearer the real one than the gap without."], "caution": "Some of these results are doubtful; see the notes after them.", "structure": {"cell": {"a": 4.522, "c": 23.504}, "sites": [["Tl", "3a", 0, 0, 0], ["Bi", "3b", 0, 0, 0.5], ["Te", "6c", 0, 0, 0.242]], "relaxed_in": "r²SCAN+rVV10", "starting_structure": "a calculated one from the Materials Project"}, "values": {"host_band_gap_eV": 0.49}, "ground_state": {"method": "r²SCAN+rVV10", "program": "our DFT code", "energy_above_hull_meV_per_atom": 0, "magnetic_order": "none"}, "notes_on_the_results": {"notes": ["VASP then ran DD-RSH-CAM on three of the defect's structures and on the perfect cell, with the atoms held. Those are the states that were stable in r²SCAN or might become so, and the hybrid hasn't tested any other charge. The valence-band top is the perfect cell's highest level, moved by r²SCAN's step from its k-point to the true top, and the gap of 0.5 eV is DD-RSH-CAM's by our DFT code. Spin–orbit coupling is left out, and may narrow that gap by up to about 1 eV. DD-RSH-CAM's share of exact exchange falls from 100% at short range to 4% at long range, which is the inverse of the crystal's electronic permittivity, and is half way between at 0.4 Å.", "A carrier is widely spread in the hybrid. In so small a cell its exchange with itself and the size correction then make its level too deep, so that isn't settled. In our tests such acceptors came out 0.15 to 0.35 eV deeper than measured.", "As the Fermi level rises through the gap, the defect's charge seems to go from 0 to −2. (0/−2) isn't settled, and came out 0.15 eV above the valence-band top and 0.34 eV below the conduction-band bottom. It takes more than one electron at once, but there the charge −1 lies 0.00 eV higher, so near that a negative U isn't shown. No positive state was found to be stable in the gap.", "Counting from the valence-band top, the study from r²SCAN+rVV10's energies, in HSE06's gap of 0.7 eV, has (0/−1) at 0.06 eV; (−1/−2) at 0.06 eV. That puts (0/−1) 0.61 eV and (−1/−2) 0.61 eV below HSE06's conduction-band bottom.", "At a charge of −2, it has 6 Te at 3.29 to 3.32 Å, where Bi had 6 Te at 3.15 Å. At a charge of 0, it has 6 Te at 3.13 to 3.17 Å, where Bi had 6 Te at 3.15 Å.", "At a charge of 0 a carrier has a wide orbital, which in so small a cell gains up to 0.07 eV too much by exchange with itself, so it may be bound that much less.", "No run was made at a positive charge, since the search stops where PBEsol shows no level of the defect's own for more holes, so such a state isn't ruled out."], "on_the_method": {"known_error": "This sort of defect wasn't checked systematically, but donors' levels deeper than 0.1 eV were 0.4 eV from measured ones on average, and anion vacancies' 0.2 eV."}}, "run_times": {"this_property": ["Our DFT code, r²SCAN DFPT permittivity and Born charges with their ground state (4 atoms, 256 k-points, further k-points of its own for the field's response): 40 s on 16 vCPUs (Intel Xeon).", "Our DFT code, RPA@r²SCAN dielectric matrix at one q-point with its ground state (4 atoms, 4 k-points, 1,246 empty bands, 150 eV screening cutoff): 7 s on 16 vCPUs (AMD EPYC).", "Our DFT code, DD-RSH-CAM single point (4 atoms, 108 k-points): 13 s on 16 vCPUs (AMD EPYC).", "Our DFT code, DD-RSH-CAM's screened stand-in single point with band energies (4 atoms, 108 k-points, bands at 2 k-points): 20 s on 16 vCPUs (AMD EPYC).", "Our DFT code, r²SCAN single point, 2 runs (4 atoms): 7 s (64 k-points) and 10 s (256 k-points) on 4 vCPUs (AMD EPYC).", "Our DFT code, r²SCAN single point with band energies, 3 runs (4 atoms, 196 k-points): from 5 s (bands at 11 k-points) to 15 s (bands at 98 k-points) on 4 vCPUs (AMD EPYC), summing to 27 s.", "Our DFT code, HSE06 single point with band energies (4 atoms, 108 k-points, bands at 2 k-points): 33 s on 16 vCPUs (AMD EPYC).", "Our DFT code, r²SCAN single point with band energies (4 atoms, 196 k-points, bands at 4 k-points): 8 s on 4 vCPUs (Intel Xeon 6975P-C).", "Our DFT code, r²SCAN DFPT Γ-point phonons, permittivity and Born charges with their ground state (4 atoms, 256 k-points, further k-points of its own for the field's response): 3.3 min on 4 vCPUs (Intel Xeon Platinum 8175M).", "pydefect, finite-size charge corrections, 9 runs: 2 to 4 s each on 4 vCPUs, summing to 24 s.", "Its runs, timed or not, include those on the perfect crystal, and the semilocal search for the defect's structures."]}}